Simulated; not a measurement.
{"formula": "Ba3WO6", "space_group": "R-3", "property": "large polarons", "method": {"name": "r²SCAN, by Fröhlich's model and Feynman's solution of it, from the band masses, the Born charges and the vibrations at Γ", "program": "dft", "known_error": "In our tests on six simple semiconductors and halides, the electrons' coupling lay within 20% of the value that follows from measurements in five (listed by Devreese, arXiv:cond-mat/0004497) and was half of it in CuCl (whose measured phonon we took from memory), and holes, edges of d or f bands and compounds of Pb, Bi or Po weren't tested."}, "notes": ["Spin–orbit coupling is left out. Where an edge is made of the levels of W, other than s levels, it can change that carrier's mass severalfold, and the other values change with the mass.", "Masses are in electron masses, at the polar phonons' energy from each band edge, and α is the Fröhlich coupling. The model leaves out short-range forces, which can trap a carrier whatever its α.", "Here k is in the reciprocal vectors of the cell that is given.", "The remaining notes are on the crystal's structure and ground state.", "In a wide-gap oxide of Ti, V, Nb, Ta, Mo or W, the gap in r²SCAN is typically 0 to 15% below the measured edge of absorption, by our tests."], "structure": {"cell": {"a": 10.314, "c": 12.033}, "sites": [["Ba", "18f", 0.0392, 0.269, 0.2076], ["W", "3a", 0, 0, 0], ["W", "3b", 0, 0, 0.5], ["O", "18f", 0.0245, 0.1633, 0.9059], ["O", "18f", 0.0229, 0.1674, 0.4105]], "relaxed_in": "r²SCAN", "starting_structure": "a calculated one from the Alexandria database"}, "values": {"electron_frohlich_coupling": 3.21, "electron_polaron_binding_meV": 205, "electron_polaron_mass_m_e": 2.3, "hole_frohlich_coupling": null, "hole_polaron_binding_meV": null, "hole_polaron_mass_m_e": null, "mean_longitudinal_polar_phonon_meV": 61}, "ground_state": {"method": "r²SCAN", "program": "dft", "energy_above_hull_meV_per_atom": 66, "magnetic_order": "none"}, "notes_on_the_results": {"notes": ["ε∞ is 3.84 and ε₀ is 16.8, and 1/ε∞ − 1/ε₀, as a mean over directions, is 0.201. The longitudinal polar modes that screen most lie between 22 and 80 meV. One mean stands for them only roughly.", "Electrons, at the zone-boundary point k = (0.5, 0.5, 0): the conductivity mass is 1.1, and α uses ⟨√m⟩² = 1.1. Summed over the polar modes, α is 3.21, and with a mean phonon of 61 meV the length √(ħ/2mω) is 7.6 Å. The polaron is bound by 205 meV, and its mass is 2.3.", "Holes, at a point near k = (0.08, 0.17, 1.07): the conductivity mass is 8.7, and α uses ⟨√m⟩² = 11. Summed over the polar modes, α is 10.38, and with a mean phonon of 61 meV the length √(ħ/2mω) is 2.3 Å. The polaron is bound by 874 meV, and its mass is 1400. With the band's anisotropy, the coupling adds to the polaron's mass, to first order, as α = 11.59 would in a round band. By direction and band, the masses run from about 4.2 to 45 or more, so one mass stands for them only roughly. The polaron's binding and mass are unsure, since so strongly coupled a carrier may well trap itself and hop, which a large polaron's model doesn't describe. Many carriers would lie further from the edge than the band was followed, so the conductivity mass and the polaron's mass are rough. None of these numbers for the holes counts as a value, since in some directions their band turns back short of the energy at which its mass is fitted, so that the fitted masses jump from one direction to the next, and since in r²SCAN another valley, or a flat stretch of the band, lies within 0.05 eV of their edge, and the model leaves that out.", "Each band within 0.12 eV of an edge is calculated out to 0.4 Å⁻¹ from it, and interpolated smoothly between the calculated directions. The conductivity mass is from the carriers' mean squared speed in those bands, by Boltzmann's weights. Their kT is set to two fifths of the phonons' energy, so that a parabolic band's current would be carried at that energy.", "For the coupling and the range of masses, a band is taken as a parabola in each direction, which understates α and the polaron's mass where it flattens further out. Where it doesn't reach the phonons' energy, the parabola is fitted where it comes nearest to that, and is rough. In the coupling, a split-off band counts by its Boltzmann factor at 300 K, or is left out if it's over 0.04 eV away and flat in some direction. A polaron's mass is the conductivity mass times the factor that Feynman's whole solution gives for the ellipsoid that best fits its band.", "The remaining notes are on the crystal's structure and ground state.", "The crystal lies 66 meV per atom above another structure of this formula, one built by analogy with a form of Sr₃WO₆, in space group P1."]}, "run_times": {"this_property": ["r²SCAN DFPT Γ-point phonons, permittivity and Born charges with their ground state (20 atoms, 32 k-points, further k-points of its own for the field's response): 27 s on 16 vCPUs (AMD EPYC).", "r²SCAN single point with band energies, 2 runs (20 atoms, 32 k-points): 17 s (bands at 189 k-points) and 60 s (bands at 393 k-points) on 16 vCPUs (Intel Xeon).", "r²SCAN single point with band energies (20 atoms, 32 k-points, bands at 1 k-point): 14 s on 4 vCPUs (Intel Xeon).", "Together these used 29 vCPU-minutes."]}}